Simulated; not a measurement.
{"formula": "Ca2Nb2O7", "space_group": "Fd-3m", "property": "core-level binding energy in X-ray photoemission", "of": {"line": "Ca 2p3/2"}, "method": {"name": "HSE06 without the valence electrons' spin–orbit coupling, with a core electron taken out of one atom in a supercell of 88 atoms, and the valence electrons relaxed (ΔSCF)", "program": "dft", "known_error": "In our tests without moments, this calculation in HSE06 missed 25 measured lines of B to Ti by 0.45 eV on average, mostly on the low side."}, "notes": ["The hole leaves the supercell charged. The DFT code adds 0.38 eV for its periodic images, with the electrons' permittivity of 5.1 that it gives in r²SCAN.", "Counted from the valence band's top, an energy tells as much of that top as of the atom's charge, and a spectrum that is counted from the Fermi level would lie higher.", "The energies are the calculation's own, with no measured line to set their scale. In the supercell, the DFT code's search for a lower state of the electrons was off. Satellites, vibrations and surfaces are left out.", "The remaining notes are on the crystal's structure and ground state.", "A real form can lie above another if it is made at high pressure or temperature. DFT can also misrank two forms, as r²SCAN puts rutile above anatase, and hcp Co above bcc.", "The gap in r²SCAN is typically 20 to 30% too narrow, by our tests."], "structure": {"origin_choice": 2, "cell": {"a": 10.435}, "sites": [["Ca", "16c", 0, 0, 0], ["Nb", "16d", 0.5, 0.5, 0.5], ["O", "8a", 0.125, 0.125, 0.125], ["O", "48f", 0.4325, 0.125, 0.125]], "relaxed_in": "r²SCAN", "starting_structure": "a calculated one from the Materials Project"}, "values": {"binding_energy_from_the_valence_band_top_eV": 343.34, "counted_from": "the valence band's top"}, "ground_state": {"method": "r²SCAN", "program": "dft", "energy_above_hull_meV_per_atom": 40, "magnetic_order": "none"}, "notes_on_the_results": {"notes": ["The same calculation in plain r²SCAN gives 346.54 eV. Part of that difference is the core's own, and alike in all of the element's crystals.", "The remaining notes are on the crystal's structure and ground state.", "The crystal lies 40 meV per atom above another structure of this formula, in space group Pna2_1."]}, "run_times": {"this_property": ["HSE06 single point (22 atoms, 32 k-points): 13 s on 16 vCPUs (AMD EPYC).", "r²SCAN DFPT permittivity and Born charges with their ground state (22 atoms, 4×4×4 k-mesh, 4×4×4 k-mesh for the density and further k-points of its own for the field's response): 6 s on 16 vCPUs (AMD EPYC).", "pydefect, image-charge correction: 1 s on 4 vCPUs (AMD EPYC).", "HSE06 ΔSCF core-level binding energy from a ground state and a spin-polarised core-hole run (88 atoms, 2×2×2 k-mesh): 14 min on 32 vCPUs (AMD EPYC).", "r²SCAN single point (22 atoms, 32 k-points): 12 s on 4 vCPUs (Intel Xeon).", "r²SCAN ΔSCF core-level binding energy from a ground state and a spin-polarised core-hole run (88 atoms, 2×2×2 k-mesh): 72 s on 16 vCPUs (AMD EPYC).", "Together these used 7.7 vCPU-hours."]}}